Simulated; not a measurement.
{"formula": "KBrF4", "space_group": "I4/mcm", "property": "Seebeck coefficient against doping and temperature", "of": {"carriers": "holes"}, "method": {"name": "Boltzmann equation at a constant relaxation time, on r²SCAN's bands with spin–orbit coupling", "program": "The DFT code and BoltzTraP2 26.3.1", "known_error": "In our only tests with gaps over 1 eV in r²SCAN, on three oxides and TiCoSb, whose gaps reach 2.2 eV, it fell short of all 14 measured coefficients, typically by a third."}, "notes": ["BoltzTraP2 interpolated the bands from 43 k-points that symmetry leaves distinct, and misses further points near the edges by about 1 meV.", "Each mass is that of one parabolic band with as many holes and the same conductivity or Seebeck coefficient.", "The values without an axis are for grains of all orientations side by side.", "While one sign of carrier conducts, the coefficient depends on how the relaxation time changes with energy, and not on its length. The second set of values has scattering in proportion to the density of states, which in doped crystals missed measurements by more, nearly always falling short, and sometimes had the wrong sign.", "Doping only moves the Fermi level in the static crystal's bands, which is crude at 10²¹ per cm³. Phonon drag and polarons are left out, and whether the crystal can be so doped or so heated isn't calculated.", "The remaining notes are on the crystal's structure and ground state.", "The gap of a halide in r²SCAN is typically 25 to 35% too narrow, by our tests."], "caution": "Some of these results are doubtful; see the notes after them.", "values": {"net_doping_per_cm3": [1e+18, 1e+19, 1e+20, 1e+21], "seebeck_coefficient_microvolt_per_K": {"300 K": [850, 651, 452, 250], "600 K": [852, 653, 455, 252], "900 K": [852, 653, 454, 252]}, "seebeck_coefficient_with_scattering_by_density_of_states_microvolt_per_K": {"300 K": [862, 664, 465, 265], "600 K": [869, 670, 472, 270], "900 K": [869, 670, 472, 270]}, "seebeck_coefficient_by_axis_microvolt_per_K": {"a": {"300 K": [859, 660, 462, 260], "600 K": [856, 658, 459, 256], "900 K": [854, 656, 457, 254]}, "c": {"300 K": [841, 643, 444, 242], "600 K": [848, 649, 450, 248], "900 K": [849, 650, 451, 249]}}, "conductivity_over_relaxation_time_1e18_per_ohm_m_s": {"300 K": [0.00027, 0.0027, 0.027, 0.26], "600 K": [0.00014, 0.0014, 0.014, 0.14], "900 K": [9.9e-05, 0.00099, 0.0098, 0.094]}, "conductivity_over_relaxation_time_by_axis_1e18_per_ohm_m_s": {"a": {"300 K": [0.00019, 0.0019, 0.019, 0.18], "600 K": [0.00011, 0.0011, 0.011, 0.1], "900 K": [7.5e-05, 0.00075, 0.0075, 0.071]}, "c": {"300 K": [0.00043, 0.0043, 0.043, 0.4], "600 K": [0.00022, 0.0022, 0.022, 0.21], "900 K": [0.00015, 0.0015, 0.015, 0.14]}}, "fermi_level_below_the_valence_band_top_eV": {"300 K": [-0.23, -0.17, -0.11, -0.05], "600 K": [-0.48, -0.36, -0.25, -0.12], "900 K": [-0.74, -0.56, -0.38, -0.2]}, "conductivity_mass_in_electron_masses": {"300 K": [100, 100, 100, 110], "600 K": [190, 190, 200, 200], "900 K": [290, 290, 290, 300]}, "seebeck_mass_in_electron_masses": {"300 K": [16, 16, 16, 15], "600 K": [8.0, 8.0, 8.0, 7.4], "900 K": [5.3, 5.3, 5.3, 4.9]}, "highest_power_factor_over_relaxation_time_1e10_W_per_m_K2_s": {"300 K": 1.6, "600 K": 0.88, "900 K": 0.59}, "doping_at_that_power_factor_per_cm3": {"300 K": 1e+21, "600 K": 1e+21, "900 K": 1e+21}, "seebeck_coefficient_at_that_power_factor_microvolt_per_K": {"300 K": 250, "600 K": 252, "900 K": 252}, "gap_of_these_bands_eV": 3.77}, "structure": {"cell": {"a": 6.17, "c": 11.058}, "sites": [["K", "4a", 0, 0, 0.25], ["Br", "4d", 0, 0.5, 0], ["F", "16l", 0.1551, 0.6551, 0.1226]], "relaxed_in": "r²SCAN", "starting_structure": "a measured one from the Crystallography Open Database"}, "ground_state": {"method": "r²SCAN", "program": "dft", "energy_above_hull_meV_per_atom": 0, "magnetic_order": "none"}, "notes_on_the_results": {"notes": ["The holes are so heavy that they may hop rather than move in bands, which the calculation assumes.", "The bands have a gap of 3.77 eV, against a gap of 3.80 eV without spin–orbit coupling.", "Within 0.3 eV of their top, the valence bands have maxima at Γ (one valley, shared by 2 bands).", "The highest power factor is sought among the dopings of 10¹⁷ to 10²¹ per cm³ that give the coefficient the carriers' own sign, and leave the Fermi level within 0.5 eV of the gap. At 300, 600 and 900 K it is still rising at one of those limits.", "The remaining notes are on the crystal's structure and ground state.", "Learned potentials relaxed some other structures of this formula and put them higher, and DFT didn't calculate them, so one may still be lower."]}, "run_times": {"this_property": ["r²SCAN+SOC single point with band energies, 2 runs (12 atoms, 75 k-points): 15 s (bands at 56 k-points) and 17 s (bands at 27 k-points) on 16 vCPUs (Intel Xeon).", "BoltzTraP2, band interpolation and Boltzmann transport (12 atoms, 6 bands, 43 irreducible k-points): 4 s on 4 vCPUs (AMD EPYC).", "BoltzTraP2, band interpolation and search for valleys (12 atoms, 6 bands, 43 irreducible k-points): 2 s on 4 vCPUs (AMD EPYC).", "Together these used 8.9 vCPU-minutes."]}}